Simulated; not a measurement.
{"series": "Core levels of the products of the adsorption of Hf(NEtMe)4 on the metals, nitrides and oxides that meet in selective deposition", "what_changes": "the surface", "about": "These values are gathered from the members' own records, and the series may have further members that aren't given here. A pair of members is compared in the methods that have both. The methods disagree on it if two put it in opposite orders, each by more than any stated margin, and it's otherwise too close to tell if one is within that margin. Signs are counted likewise. A percentage is null where the mean size is within the margin. Agreement between methods doesn't show that they're right.", "quantities": [{"quantity": "Hf 4f7/2 binding energy from the Fermi level, in eV", "methods_and_checks": ["Plane-wave PAW DFT in VASP 6.6.1, as the difference of total energies with and without a core hole, corrected on a surface for the hole's periodic images. Each functional takes the same structure, which r²SCAN+rVV10 in our DFT code relaxed, mostly from a learned potential's proposal. Each element's binding energies are tied to one measured line, so the functionals' agreement on their size shows little, and it's their changes between members that test them. The runs have a frozen core, and on our test molecules r²SCAN's 2p shifts of Al, Si, P and S were on average 6 to 7% larger than all-electron PySCF's, by up to 0.6 eV, and some metals' were off by as large a share or more. A small shift whose initial- and final-state parts nearly cancel can be off by a larger one. A member with unlike atoms of an element gives the sort that its note names. Unless the quantity names an element, that atom can be of another element from one member to the next, as the one that binds comes first. Outside metals each face has its own zero, its vacuum level, so a change of binding energy between faces includes that of their potentials, and spectra wouldn't show it as it stands. Members can differ in their site and coverage, and their own records have the known errors."], "members": [{"member": "Mo(110), with half a layer of O in threefold hollows (2×1)", "note": "4f7/2 of Hf in C9H24HfN3, bonded to 3 N, and to 2 O of the surface; its sort is unchecked against measurements", "r²SCAN": 15.61, "RPBE": 15.47, "PBEsol": 15.3}, {"member": "TiN(111), with a full layer of O in the places of the next N, and H on one O in three", "note": "4f7/2 of Hf in C12H35HfN4, bonded to 4 N, and to O of the surface; its sort is unchecked against measurements", "r²SCAN": 17.13, "RPBE": 16.92, "PBEsol": 16.77}], "agreement": {"margin": 0.1, "all methods": {"on_each_member's_sign": {"agree": 2, "disagree": 0}, "on_each_pair's_order": {"agree": 1, "disagree": 0}}, "RPBE against r²SCAN": {"on_each_member's_sign": {"agree": 2, "disagree": 0}, "on_each_pair's_order": {"agree": 1, "disagree": 0}, "mean_difference": -0.175, "mean_absolute_difference_as_percent_of_the_mean_size": 1.1, "mean_absolute_difference_in_changes_between_members_as_percent_of_their_mean_size": 4.6}, "PBEsol against r²SCAN": {"on_each_member's_sign": {"agree": 2, "disagree": 0}, "on_each_pair's_order": {"agree": 1, "disagree": 0}, "mean_difference": -0.335, "mean_absolute_difference_as_percent_of_the_mean_size": 2.0, "mean_absolute_difference_in_changes_between_members_as_percent_of_their_mean_size": 3.3}}}, {"quantity": "shift from free Hf(NEtMe)4's Hf bonded to 4 N, in eV", "methods_and_checks": ["Plane-wave PAW DFT in VASP 6.6.1, as the difference of total energies with and without a core hole, corrected on a surface for the hole's periodic images. Each functional takes the same structure, which r²SCAN+rVV10 in our DFT code relaxed, mostly from a learned potential's proposal. Each element's binding energies are tied to one measured line, so the functionals' agreement on their size shows little, and it's their changes between members that test them. The runs have a frozen core, and on our test molecules r²SCAN's 2p shifts of Al, Si, P and S were on average 6 to 7% larger than all-electron PySCF's, by up to 0.6 eV, and some metals' were off by as large a share or more. A small shift whose initial- and final-state parts nearly cancel can be off by a larger one. A member with unlike atoms of an element gives the sort that its note names. Unless the quantity names an element, that atom can be of another element from one member to the next, as the one that binds comes first. Outside metals each face has its own zero, its vacuum level, so a change of binding energy between faces includes that of their potentials, and spectra wouldn't show it as it stands. Members can differ in their site and coverage, and their own records have the known errors."], "members": [{"member": "Mo(110), with half a layer of O in threefold hollows (2×1)", "note": "4f7/2 of Hf in C9H24HfN3, bonded to 3 N, and to 2 O of the surface; counted from free Hf(NEtMe)4's Hf bonded to 4 N; its sort is unchecked against measurements", "r²SCAN": 0.57, "RPBE": 0.43, "PBEsol": 0.6}, {"member": "TiN(111), with a full layer of O in the places of the next N, and H on one O in three", "note": "4f7/2 of Hf in C12H35HfN4, bonded to 4 N, and to O of the surface; counted from free Hf(NEtMe)4's Hf bonded to 4 N; its sort is unchecked against measurements", "r²SCAN": 0.47, "RPBE": 0.33, "PBEsol": 0.47}, {"member": "amorphous SiO₂ with 4.1 OH per nm²", "note": "4f7/2 of Hf in C12H33HfN4, bonded to 4 N, and to 2 O of the surface; counted from free Hf(NEtMe)4's Hf bonded to 4 N; its sort is unchecked against measurements", "r²SCAN": 0.13, "HSE06": 0.14, "PBEsol": 0.06}, {"member": "α-cristobalite SiO₂(101) with 4.9 single silanols per nm²", "note": "4f7/2 of Hf in C12H34HfN4, bonded to 4 N, and to O of the surface; counted from free Hf(NEtMe)4's Hf bonded to 4 N; its sort is unchecked against measurements", "r²SCAN": 1.76, "HSE06": 1.79, "PBEsol": 1.69}], "agreement": {"margin": 0.1, "all methods": {"on_each_member's_sign": {"agree": 3, "disagree": 0, "too_close_to_tell": 1}, "on_each_pair's_order": {"agree": 5, "disagree": 0, "too_close_to_tell": 1}}, "PBEsol against r²SCAN": {"on_each_member's_sign": {"agree": 3, "disagree": 0, "too_close_to_tell": 1}, "on_each_pair's_order": {"agree": 5, "disagree": 0, "too_close_to_tell": 1}, "mean_difference": -0.0275, "mean_absolute_difference_as_percent_of_the_mean_size": 5.8, "mean_absolute_difference_in_changes_between_members_as_percent_of_their_mean_size": 7.4}, "RPBE against r²SCAN": {"on_each_member's_sign": {"agree": 2, "disagree": 0}, "on_each_pair's_order": {"agree": 0, "disagree": 0, "too_close_to_tell": 1}, "mean_difference": -0.14, "mean_absolute_difference_as_percent_of_the_mean_size": 26.9, "mean_absolute_difference_in_changes_between_members_as_percent_of_their_mean_size": null}, "HSE06 against r²SCAN": {"on_each_member's_sign": {"agree": 2, "disagree": 0}, "on_each_pair's_order": {"agree": 1, "disagree": 0}, "mean_difference": 0.02, "mean_absolute_difference_as_percent_of_the_mean_size": 2.1, "mean_absolute_difference_in_changes_between_members_as_percent_of_their_mean_size": 1.2}}}, {"quantity": "N 1s binding energy from the Fermi level, in eV", "methods_and_checks": ["Plane-wave PAW DFT in VASP 6.6.1, as the difference of total energies with and without a core hole, corrected on a surface for the hole's periodic images. Each functional takes the same structure, which r²SCAN+rVV10 in our DFT code relaxed, mostly from a learned potential's proposal. Each element's binding energies are tied to one measured line, so the functionals' agreement on their size shows little, and it's their changes between members that test them. The runs have a frozen core, and on our test molecules r²SCAN's 2p shifts of Al, Si, P and S were on average 6 to 7% larger than all-electron PySCF's, by up to 0.6 eV, and some metals' were off by as large a share or more. A small shift whose initial- and final-state parts nearly cancel can be off by a larger one. A member with unlike atoms of an element gives the sort that its note names. Unless the quantity names an element, that atom can be of another element from one member to the next, as the one that binds comes first. Outside metals each face has its own zero, its vacuum level, so a change of binding energy between faces includes that of their potentials, and spectra wouldn't show it as it stands. Members can differ in their site and coverage, and their own records have the known errors."], "members": [{"member": "Mo(110), with half a layer of O in threefold hollows (2×1)", "note": "1s of N in C3H8N, bonded to 2 C, and to 2 Mo of the surface; its sort is unchecked against measurements", "r²SCAN": 398.08, "RPBE": 398.16, "PBEsol": 398.33}, {"member": "TiN(111), with a full layer of O in the places of the next N, and H on one O in three", "note": "1s of N in C12H35HfN4, bonded to H, 2 C and Hf; its own record has a doubt; its sort is unchecked against measurements. With a hole in every cell the work function is under 2 eV, so the species probably draws too many electrons.", "r²SCAN": 400.88, "RPBE": 400.86, "PBEsol": 400.85}], "agreement": {"margin": 0.1, "all methods": {"on_each_member's_sign": {"agree": 2, "disagree": 0}, "on_each_pair's_order": {"agree": 1, "disagree": 0}}, "RPBE against r²SCAN": {"on_each_member's_sign": {"agree": 2, "disagree": 0}, "on_each_pair's_order": {"agree": 1, "disagree": 0}, "mean_difference": 0.03, "mean_absolute_difference_as_percent_of_the_mean_size": 0.0, "mean_absolute_difference_in_changes_between_members_as_percent_of_their_mean_size": 3.6}, "PBEsol against r²SCAN": {"on_each_member's_sign": {"agree": 2, "disagree": 0}, "on_each_pair's_order": {"agree": 1, "disagree": 0}, "mean_difference": 0.11, "mean_absolute_difference_as_percent_of_the_mean_size": 0.0, "mean_absolute_difference_in_changes_between_members_as_percent_of_their_mean_size": 10.0}}}, {"quantity": "shift from free Hf(NEtMe)4's N bonded to 2 C and Hf, in eV", "methods_and_checks": ["Plane-wave PAW DFT in VASP 6.6.1, as the difference of total energies with and without a core hole, corrected on a surface for the hole's periodic images. Each functional takes the same structure, which r²SCAN+rVV10 in our DFT code relaxed, mostly from a learned potential's proposal. Each element's binding energies are tied to one measured line, so the functionals' agreement on their size shows little, and it's their changes between members that test them. The runs have a frozen core, and on our test molecules r²SCAN's 2p shifts of Al, Si, P and S were on average 6 to 7% larger than all-electron PySCF's, by up to 0.6 eV, and some metals' were off by as large a share or more. A small shift whose initial- and final-state parts nearly cancel can be off by a larger one. A member with unlike atoms of an element gives the sort that its note names. Unless the quantity names an element, that atom can be of another element from one member to the next, as the one that binds comes first. Outside metals each face has its own zero, its vacuum level, so a change of binding energy between faces includes that of their potentials, and spectra wouldn't show it as it stands. Members can differ in their site and coverage, and their own records have the known errors."], "members": [{"member": "Mo(110), with half a layer of O in threefold hollows (2×1)", "note": "1s of N in C3H8N, bonded to 2 C, and to 2 Mo of the surface; counted from free Hf(NEtMe)4's N bonded to 2 C and Hf; its sort is unchecked against measurements", "r²SCAN": 0.42, "RPBE": 0.37, "PBEsol": 0.55}, {"member": "TiN(111), with a full layer of O in the places of the next N, and H on one O in three", "note": "1s of N in C12H35HfN4, bonded to H, 2 C and Hf; counted from free Hf(NEtMe)4's N bonded to 2 C and Hf; its own record has a doubt; its sort is unchecked against measurements. With a hole in every cell the work function is under 2 eV, so the species probably draws too many electrons.", "r²SCAN": 1.61, "RPBE": 1.51, "PBEsol": 1.48}, {"member": "amorphous SiO₂ with 4.1 OH per nm²", "note": "1s of N in C12H33HfN4, bonded to H, 2 C and Hf; counted from free Hf(NEtMe)4's N bonded to 2 C and Hf; its sort is unchecked against measurements", "r²SCAN": 1.95, "HSE06": 1.94, "PBEsol": 1.77}, {"member": "α-cristobalite SiO₂(101) with 4.9 single silanols per nm²", "note": "1s of N in C12H34HfN4, bonded to H, 2 C and Hf; the mean of 1 at 2.30 and 1 at 2.97 in r²SCAN; counted from free Hf(NEtMe)4's N bonded to 2 C and Hf; its sort is unchecked against measurements", "r²SCAN": 2.63, "HSE06": 2.69, "PBEsol": 2.48}], "agreement": {"margin": 0.1, "all methods": {"on_each_member's_sign": {"agree": 4, "disagree": 0}, "on_each_pair's_order": {"agree": 6, "disagree": 0}}, "PBEsol against r²SCAN": {"on_each_member's_sign": {"agree": 4, "disagree": 0}, "on_each_pair's_order": {"agree": 6, "disagree": 0}, "mean_difference": -0.0825, "mean_absolute_difference_as_percent_of_the_mean_size": 8.9, "mean_absolute_difference_in_changes_between_members_as_percent_of_their_mean_size": 13.6}, "RPBE against r²SCAN": {"on_each_member's_sign": {"agree": 2, "disagree": 0}, "on_each_pair's_order": {"agree": 1, "disagree": 0}, "mean_difference": -0.075, "mean_absolute_difference_as_percent_of_the_mean_size": 7.4, "mean_absolute_difference_in_changes_between_members_as_percent_of_their_mean_size": 4.2}, "HSE06 against r²SCAN": {"on_each_member's_sign": {"agree": 2, "disagree": 0}, "on_each_pair's_order": {"agree": 1, "disagree": 0}, "mean_difference": 0.025, "mean_absolute_difference_as_percent_of_the_mean_size": 1.5, "mean_absolute_difference_in_changes_between_members_as_percent_of_their_mean_size": 10.3}}}, {"quantity": "C 1s binding energy from the Fermi level, in eV", "methods_and_checks": ["Plane-wave PAW DFT in VASP 6.6.1, as the difference of total energies with and without a core hole, corrected on a surface for the hole's periodic images. Each functional takes the same structure, which r²SCAN+rVV10 in our DFT code relaxed, mostly from a learned potential's proposal. Each element's binding energies are tied to one measured line, so the functionals' agreement on their size shows little, and it's their changes between members that test them. The runs have a frozen core, and on our test molecules r²SCAN's 2p shifts of Al, Si, P and S were on average 6 to 7% larger than all-electron PySCF's, by up to 0.6 eV, and some metals' were off by as large a share or more. A small shift whose initial- and final-state parts nearly cancel can be off by a larger one. A member with unlike atoms of an element gives the sort that its note names. Unless the quantity names an element, that atom can be of another element from one member to the next, as the one that binds comes first. Outside metals each face has its own zero, its vacuum level, so a change of binding energy between faces includes that of their potentials, and spectra wouldn't show it as it stands. Members can differ in their site and coverage, and their own records have the known errors."], "members": [{"member": "Mo(110), with half a layer of O in threefold hollows (2×1)", "note": "1s of C in C3H8N, bonded to 3 H and N; its sort is unchecked against measurements", "r²SCAN": 285.06, "RPBE": 285.05, "PBEsol": 285.01}, {"member": "TiN(111), with a full layer of O in the places of the next N, and H on one O in three", "note": "1s of C in C12H35HfN4, bonded to 3 H and N; its own record has a doubt; its sort is unchecked against measurements. With a hole in every cell the work function is under 2 eV, so the species probably draws too many electrons.", "r²SCAN": 287.05, "RPBE": 286.94, "PBEsol": 286.87}], "agreement": {"margin": 0.1, "all methods": {"on_each_member's_sign": {"agree": 2, "disagree": 0}, "on_each_pair's_order": {"agree": 1, "disagree": 0}}, "RPBE against r²SCAN": {"on_each_member's_sign": {"agree": 2, "disagree": 0}, "on_each_pair's_order": {"agree": 1, "disagree": 0}, "mean_difference": -0.06, "mean_absolute_difference_as_percent_of_the_mean_size": 0.0, "mean_absolute_difference_in_changes_between_members_as_percent_of_their_mean_size": 5.0}, "PBEsol against r²SCAN": {"on_each_member's_sign": {"agree": 2, "disagree": 0}, "on_each_pair's_order": {"agree": 1, "disagree": 0}, "mean_difference": -0.115, "mean_absolute_difference_as_percent_of_the_mean_size": 0.0, "mean_absolute_difference_in_changes_between_members_as_percent_of_their_mean_size": 6.5}}}, {"quantity": "shift from free Hf(NEtMe)4's C bonded to 3 H and N, in eV", "methods_and_checks": ["Plane-wave PAW DFT in VASP 6.6.1, as the difference of total energies with and without a core hole, corrected on a surface for the hole's periodic images. Each functional takes the same structure, which r²SCAN+rVV10 in our DFT code relaxed, mostly from a learned potential's proposal. Each element's binding energies are tied to one measured line, so the functionals' agreement on their size shows little, and it's their changes between members that test them. The runs have a frozen core, and on our test molecules r²SCAN's 2p shifts of Al, Si, P and S were on average 6 to 7% larger than all-electron PySCF's, by up to 0.6 eV, and some metals' were off by as large a share or more. A small shift whose initial- and final-state parts nearly cancel can be off by a larger one. A member with unlike atoms of an element gives the sort that its note names. Unless the quantity names an element, that atom can be of another element from one member to the next, as the one that binds comes first. Outside metals each face has its own zero, its vacuum level, so a change of binding energy between faces includes that of their potentials, and spectra wouldn't show it as it stands. Members can differ in their site and coverage, and their own records have the known errors."], "members": [{"member": "Mo(110), with half a layer of O in threefold hollows (2×1)", "note": "1s of C in C3H8N, bonded to 3 H and N; counted from free Hf(NEtMe)4's C bonded to 3 H and N (the mean of 4 such atoms, at 290.79 eV in r²SCAN, which lie from 290.73 to 290.92); its sort is unchecked against measurements", "r²SCAN": -0.63, "RPBE": -0.74, "PBEsol": -0.6}, {"member": "TiN(111), with a full layer of O in the places of the next N, and H on one O in three", "note": "1s of C in C12H35HfN4, bonded to 3 H and N; counted from free Hf(NEtMe)4's C bonded to 3 H and N (the mean of 4 such atoms, at 290.79 eV in r²SCAN, which lie from 290.73 to 290.92); its own record has a doubt; its sort is unchecked against measurements. With a hole in every cell the work function is under 2 eV, so the species probably draws too many electrons.", "r²SCAN": -0.26, "RPBE": -0.41, "PBEsol": -0.33}, {"member": "amorphous SiO₂ with 4.1 OH per nm²", "note": "1s of C in C12H33HfN4, bonded to 3 H and N; the mean of 3 at -0.77 and 1 at -0.14 in r²SCAN; counted from free Hf(NEtMe)4's C bonded to 3 H and N (the mean of 4 such atoms, at 290.79 eV in r²SCAN, which lie from 290.73 to 290.92); its sort is unchecked against measurements", "r²SCAN": -0.61, "HSE06": -0.61, "PBEsol": -0.64}, {"member": "α-cristobalite SiO₂(101) with 4.9 single silanols per nm²", "note": "1s of C in C12H34HfN4, bonded to 3 H and N; the mean of 3 at 0.64 and 1 at 1.32 in r²SCAN; counted from free Hf(NEtMe)4's C bonded to 3 H and N (the mean of 4 such atoms, at 290.79 eV in r²SCAN, which lie from 290.73 to 290.92); its sort is unchecked against measurements", "r²SCAN": 0.81, "HSE06": 0.84, "PBEsol": 0.75}], "agreement": {"margin": 0.1, "all methods": {"on_each_member's_sign": {"agree": 4, "disagree": 0}, "on_each_pair's_order": {"agree": 5, "disagree": 0, "too_close_to_tell": 1}}, "PBEsol against r²SCAN": {"on_each_member's_sign": {"agree": 4, "disagree": 0}, "on_each_pair's_order": {"agree": 5, "disagree": 0, "too_close_to_tell": 1}, "mean_difference": -0.0325, "mean_absolute_difference_as_percent_of_the_mean_size": 8.2, "mean_absolute_difference_in_changes_between_members_as_percent_of_their_mean_size": 7.1}, "RPBE against r²SCAN": {"on_each_member's_sign": {"agree": 2, "disagree": 0}, "on_each_pair's_order": {"agree": 1, "disagree": 0}, "mean_difference": -0.13, "mean_absolute_difference_as_percent_of_the_mean_size": 29.2, "mean_absolute_difference_in_changes_between_members_as_percent_of_their_mean_size": 10.8}, "HSE06 against r²SCAN": {"on_each_member's_sign": {"agree": 2, "disagree": 0}, "on_each_pair's_order": {"agree": 1, "disagree": 0}, "mean_difference": 0.015, "mean_absolute_difference_as_percent_of_the_mean_size": 2.1, "mean_absolute_difference_in_changes_between_members_as_percent_of_their_mean_size": 2.1}}}, {"quantity": "shift from free Hf(NEtMe)4's C bonded to 2 H, N and C, in eV", "methods_and_checks": ["Plane-wave PAW DFT in VASP 6.6.1, as the difference of total energies with and without a core hole, corrected on a surface for the hole's periodic images. Each functional takes the same structure, which r²SCAN+rVV10 in our DFT code relaxed, mostly from a learned potential's proposal. Each element's binding energies are tied to one measured line, so the functionals' agreement on their size shows little, and it's their changes between members that test them. The runs have a frozen core, and on our test molecules r²SCAN's 2p shifts of Al, Si, P and S were on average 6 to 7% larger than all-electron PySCF's, by up to 0.6 eV, and some metals' were off by as large a share or more. A small shift whose initial- and final-state parts nearly cancel can be off by a larger one. A member with unlike atoms of an element gives the sort that its note names. Unless the quantity names an element, that atom can be of another element from one member to the next, as the one that binds comes first. Outside metals each face has its own zero, its vacuum level, so a change of binding energy between faces includes that of their potentials, and spectra wouldn't show it as it stands. Members can differ in their site and coverage, and their own records have the known errors."], "members": [{"member": "Mo(110), with half a layer of O in threefold hollows (2×1)", "note": "1s of C in C3H8N, bonded to 2 H, N and C; counted from free Hf(NEtMe)4's C bonded to 2 H, N and C; its sort is unchecked against measurements", "r²SCAN": -0.55, "RPBE": -0.66, "PBEsol": -0.51}, {"member": "TiN(111), with a full layer of O in the places of the next N, and H on one O in three", "note": "1s of C in C12H35HfN4, bonded to 2 H, N and C; counted from free Hf(NEtMe)4's C bonded to 2 H, N and C; its own record has a doubt; its sort is unchecked against measurements. With a hole in every cell the work function is under 2 eV, so the species probably draws too many electrons.", "r²SCAN": 0.0, "RPBE": -0.1, "PBEsol": -0.09}, {"member": "amorphous SiO₂ with 4.1 OH per nm²", "note": "1s of C in C12H33HfN4, bonded to 2 H, N and C; the mean of 3 at -0.62 and 1 at 0.04 in r²SCAN; counted from free Hf(NEtMe)4's C bonded to 2 H, N and C; its sort is unchecked against measurements", "r²SCAN": -0.46, "HSE06": -0.47, "PBEsol": -0.48}, {"member": "α-cristobalite SiO₂(101) with 4.9 single silanols per nm²", "note": "1s of C in C12H34HfN4, bonded to 2 H, N and C; counted from free Hf(NEtMe)4's C bonded to 2 H, N and C; its sort is unchecked against measurements", "r²SCAN": 1.06, "HSE06": 1.08, "PBEsol": 0.98}], "agreement": {"margin": 0.1, "all methods": {"on_each_member's_sign": {"agree": 3, "disagree": 0, "too_close_to_tell": 1}, "on_each_pair's_order": {"agree": 5, "disagree": 0, "too_close_to_tell": 1}}, "PBEsol against r²SCAN": {"on_each_member's_sign": {"agree": 3, "disagree": 0, "too_close_to_tell": 1}, "on_each_pair's_order": {"agree": 5, "disagree": 0, "too_close_to_tell": 1}, "mean_difference": -0.0375, "mean_absolute_difference_as_percent_of_the_mean_size": 11.1, "mean_absolute_difference_in_changes_between_members_as_percent_of_their_mean_size": 8.5}, "RPBE against r²SCAN": {"on_each_member's_sign": {"agree": 1, "disagree": 0, "too_close_to_tell": 1}, "on_each_pair's_order": {"agree": 1, "disagree": 0}, "mean_difference": -0.105, "mean_absolute_difference_as_percent_of_the_mean_size": 38.2, "mean_absolute_difference_in_changes_between_members_as_percent_of_their_mean_size": 1.8}, "HSE06 against r²SCAN": {"on_each_member's_sign": {"agree": 2, "disagree": 0}, "on_each_pair's_order": {"agree": 1, "disagree": 0}, "mean_difference": 0.005, "mean_absolute_difference_as_percent_of_the_mean_size": 2.0, "mean_absolute_difference_in_changes_between_members_as_percent_of_their_mean_size": 2.0}}}, {"quantity": "shift from free Hf(NEtMe)4's C bonded to 3 H and C, in eV", "methods_and_checks": ["Plane-wave PAW DFT in VASP 6.6.1, as the difference of total energies with and without a core hole, corrected on a surface for the hole's periodic images. Each functional takes the same structure, which r²SCAN+rVV10 in our DFT code relaxed, mostly from a learned potential's proposal. Each element's binding energies are tied to one measured line, so the functionals' agreement on their size shows little, and it's their changes between members that test them. The runs have a frozen core, and on our test molecules r²SCAN's 2p shifts of Al, Si, P and S were on average 6 to 7% larger than all-electron PySCF's, by up to 0.6 eV, and some metals' were off by as large a share or more. A small shift whose initial- and final-state parts nearly cancel can be off by a larger one. A member with unlike atoms of an element gives the sort that its note names. Unless the quantity names an element, that atom can be of another element from one member to the next, as the one that binds comes first. Outside metals each face has its own zero, its vacuum level, so a change of binding energy between faces includes that of their potentials, and spectra wouldn't show it as it stands. Members can differ in their site and coverage, and their own records have the known errors."], "members": [{"member": "Mo(110), with half a layer of O in threefold hollows (2×1)", "note": "1s of C in C3H8N, bonded to 3 H and C; counted from free Hf(NEtMe)4's C bonded to 3 H and C; its sort is unchecked against measurements", "r²SCAN": -0.3, "RPBE": -0.39, "PBEsol": -0.24}, {"member": "TiN(111), with a full layer of O in the places of the next N, and H on one O in three", "note": "1s of C in C12H35HfN4, bonded to 3 H and C; counted from free Hf(NEtMe)4's C bonded to 3 H and C; its own record has a doubt; its sort is unchecked against measurements. With a hole in every cell the work function is under 2 eV, so the species probably draws too many electrons.", "r²SCAN": -0.16, "RPBE": -0.39, "PBEsol": -0.27}, {"member": "amorphous SiO₂ with 4.1 OH per nm²", "note": "1s of C in C12H33HfN4, bonded to 3 H and C; the mean of 3 at -0.57 and 1 at 0.03 in r²SCAN; counted from free Hf(NEtMe)4's C bonded to 3 H and C; its sort is unchecked against measurements", "r²SCAN": -0.42, "HSE06": -0.42, "PBEsol": -0.42}, {"member": "α-cristobalite SiO₂(101) with 4.9 single silanols per nm²", "note": "1s of C in C12H34HfN4, bonded to 3 H and C; counted from free Hf(NEtMe)4's C bonded to 3 H and C; its sort is unchecked against measurements", "r²SCAN": 1.0, "HSE06": 1.02, "PBEsol": 0.98}], "agreement": {"margin": 0.1, "all methods": {"on_each_member's_sign": {"agree": 4, "disagree": 0}, "on_each_pair's_order": {"agree": 5, "disagree": 0, "too_close_to_tell": 1}}, "PBEsol against r²SCAN": {"on_each_member's_sign": {"agree": 4, "disagree": 0}, "on_each_pair's_order": {"agree": 5, "disagree": 0, "too_close_to_tell": 1}, "mean_difference": -0.0175, "mean_absolute_difference_as_percent_of_the_mean_size": 10.1, "mean_absolute_difference_in_changes_between_members_as_percent_of_their_mean_size": 12.0}, "RPBE against r²SCAN": {"on_each_member's_sign": {"agree": 2, "disagree": 0}, "on_each_pair's_order": {"agree": 0, "disagree": 0, "too_close_to_tell": 1}, "mean_difference": -0.16, "mean_absolute_difference_as_percent_of_the_mean_size": 69.6, "mean_absolute_difference_in_changes_between_members_as_percent_of_their_mean_size": 100.0}, "HSE06 against r²SCAN": {"on_each_member's_sign": {"agree": 2, "disagree": 0}, "on_each_pair's_order": {"agree": 1, "disagree": 0}, "mean_difference": 0.01, "mean_absolute_difference_as_percent_of_the_mean_size": 1.4, "mean_absolute_difference_in_changes_between_members_as_percent_of_their_mean_size": 1.4}}}, {"quantity": "shift from the substrate's own line, of a surface atom that the species has changed, in eV", "methods_and_checks": ["Plane-wave PAW DFT in VASP 6.6.1, as the difference of total energies with and without a core hole, corrected on a surface for the hole's periodic images. Each functional takes the same structure, which r²SCAN+rVV10 in our DFT code relaxed, mostly from a learned potential's proposal. Each element's binding energies are tied to one measured line, so the functionals' agreement on their size shows little, and it's their changes between members that test them. The runs have a frozen core, and on our test molecules r²SCAN's 2p shifts of Al, Si, P and S were on average 6 to 7% larger than all-electron PySCF's, by up to 0.6 eV, and some metals' were off by as large a share or more. A small shift whose initial- and final-state parts nearly cancel can be off by a larger one. A member with unlike atoms of an element gives the sort that its note names. Unless the quantity names an element, that atom can be of another element from one member to the next, as the one that binds comes first. Outside metals each face has its own zero, its vacuum level, so a change of binding energy between faces includes that of their potentials, and spectra wouldn't show it as it stands. Members can differ in their site and coverage, and their own records have the known errors."], "members": [{"member": "Mo(110), with half a layer of O in threefold hollows (2×1)", "note": "3d5/2 of surface Mo bonded to O and 10 Mo, and to N of the species; its sort is unchecked against measurements", "r²SCAN": 0.1, "RPBE": 0.06, "PBEsol": 0.07}, {"member": "amorphous SiO₂ with 4.1 OH per nm²", "note": "1s of surface O bonded to Si, and to Hf of the species; its sort is unchecked against measurements", "r²SCAN": -1.87, "HSE06": -1.86, "PBEsol": -1.77}, {"member": "α-cristobalite SiO₂(101) with 4.9 single silanols per nm²", "note": "1s of surface O bonded to Si, and to Hf of the species; its sort is unchecked against measurements", "r²SCAN": -1.01, "HSE06": -0.99, "PBEsol": -0.95}], "agreement": {"margin": 0.1, "all methods": {"on_each_member's_sign": {"agree": 2, "disagree": 0, "too_close_to_tell": 1}, "on_each_pair's_order": {"agree": 3, "disagree": 0}}, "PBEsol against r²SCAN": {"on_each_member's_sign": {"agree": 2, "disagree": 0, "too_close_to_tell": 1}, "on_each_pair's_order": {"agree": 3, "disagree": 0}, "mean_difference": 0.0433, "mean_absolute_difference_as_percent_of_the_mean_size": 6.4, "mean_absolute_difference_in_changes_between_members_as_percent_of_their_mean_size": 6.6}, "HSE06 against r²SCAN": {"on_each_member's_sign": {"agree": 2, "disagree": 0}, "on_each_pair's_order": {"agree": 1, "disagree": 0}, "mean_difference": 0.015, "mean_absolute_difference_as_percent_of_the_mean_size": 1.0, "mean_absolute_difference_in_changes_between_members_as_percent_of_their_mean_size": 1.2}}}, {"quantity": "Hf 4f7/2 binding energy from the clean face's vacuum level, in eV", "methods_and_checks": ["Plane-wave PAW DFT in VASP 6.6.1, as the difference of total energies with and without a core hole, corrected on a surface for the hole's periodic images. Each functional takes the same structure, which r²SCAN+rVV10 in our DFT code relaxed, mostly from a learned potential's proposal. Each element's binding energies are tied to one measured line, so the functionals' agreement on their size shows little, and it's their changes between members that test them. The runs have a frozen core, and on our test molecules r²SCAN's 2p shifts of Al, Si, P and S were on average 6 to 7% larger than all-electron PySCF's, by up to 0.6 eV, and some metals' were off by as large a share or more. A small shift whose initial- and final-state parts nearly cancel can be off by a larger one. A member with unlike atoms of an element gives the sort that its note names. Unless the quantity names an element, that atom can be of another element from one member to the next, as the one that binds comes first. Outside metals each face has its own zero, its vacuum level, so a change of binding energy between faces includes that of their potentials, and spectra wouldn't show it as it stands. Members can differ in their site and coverage, and their own records have the known errors."], "members": [{"member": "amorphous SiO₂ with 4.1 OH per nm²", "note": "4f7/2 of Hf in C12H33HfN4, bonded to 4 N, and to 2 O of the surface; its sort is unchecked against measurements", "r²SCAN": 20.27, "HSE06": 20.27, "PBEsol": 19.92}, {"member": "α-cristobalite SiO₂(101) with 4.9 single silanols per nm²", "note": "4f7/2 of Hf in C12H34HfN4, bonded to 4 N, and to O of the surface; its sort is unchecked against measurements", "r²SCAN": 21.9, "HSE06": 21.92, "PBEsol": 21.55}], "agreement": {"margin": 0.1, "all methods": {"on_each_member's_sign": {"agree": 2, "disagree": 0}, "on_each_pair's_order": {"agree": 1, "disagree": 0}}, "HSE06 against r²SCAN": {"on_each_member's_sign": {"agree": 2, "disagree": 0}, "on_each_pair's_order": {"agree": 1, "disagree": 0}, "mean_difference": 0.01, "mean_absolute_difference_as_percent_of_the_mean_size": 0.0, "mean_absolute_difference_in_changes_between_members_as_percent_of_their_mean_size": 1.2}, "PBEsol against r²SCAN": {"on_each_member's_sign": {"agree": 2, "disagree": 0}, "on_each_pair's_order": {"agree": 1, "disagree": 0}, "mean_difference": -0.35, "mean_absolute_difference_as_percent_of_the_mean_size": 1.7, "mean_absolute_difference_in_changes_between_members_as_percent_of_their_mean_size": 0.0}}}, {"quantity": "N 1s binding energy from the clean face's vacuum level, in eV", "methods_and_checks": ["Plane-wave PAW DFT in VASP 6.6.1, as the difference of total energies with and without a core hole, corrected on a surface for the hole's periodic images. Each functional takes the same structure, which r²SCAN+rVV10 in our DFT code relaxed, mostly from a learned potential's proposal. Each element's binding energies are tied to one measured line, so the functionals' agreement on their size shows little, and it's their changes between members that test them. The runs have a frozen core, and on our test molecules r²SCAN's 2p shifts of Al, Si, P and S were on average 6 to 7% larger than all-electron PySCF's, by up to 0.6 eV, and some metals' were off by as large a share or more. A small shift whose initial- and final-state parts nearly cancel can be off by a larger one. A member with unlike atoms of an element gives the sort that its note names. Unless the quantity names an element, that atom can be of another element from one member to the next, as the one that binds comes first. Outside metals each face has its own zero, its vacuum level, so a change of binding energy between faces includes that of their potentials, and spectra wouldn't show it as it stands. Members can differ in their site and coverage, and their own records have the known errors."], "members": [{"member": "amorphous SiO₂ with 4.1 OH per nm²", "note": "1s of N in C12H33HfN4, bonded to H, 2 C and Hf; its sort is unchecked against measurements", "r²SCAN": 404.7, "HSE06": 404.76, "PBEsol": 404.71}, {"member": "α-cristobalite SiO₂(101) with 4.9 single silanols per nm²", "note": "1s of N in C12H34HfN4, bonded to H, 2 C and Hf; the mean of 1 at 405.06 and 1 at 405.72 in r²SCAN; its sort is unchecked against measurements", "r²SCAN": 405.39, "HSE06": 405.5, "PBEsol": 405.42}], "agreement": {"margin": 0.1, "all methods": {"on_each_member's_sign": {"agree": 2, "disagree": 0}, "on_each_pair's_order": {"agree": 1, "disagree": 0}}, "HSE06 against r²SCAN": {"on_each_member's_sign": {"agree": 2, "disagree": 0}, "on_each_pair's_order": {"agree": 1, "disagree": 0}, "mean_difference": 0.085, "mean_absolute_difference_as_percent_of_the_mean_size": 0.0, "mean_absolute_difference_in_changes_between_members_as_percent_of_their_mean_size": 7.2}, "PBEsol against r²SCAN": {"on_each_member's_sign": {"agree": 2, "disagree": 0}, "on_each_pair's_order": {"agree": 1, "disagree": 0}, "mean_difference": 0.02, "mean_absolute_difference_as_percent_of_the_mean_size": 0.0, "mean_absolute_difference_in_changes_between_members_as_percent_of_their_mean_size": 2.9}}}, {"quantity": "C 1s binding energy from the clean face's vacuum level, in eV", "methods_and_checks": ["Plane-wave PAW DFT in VASP 6.6.1, as the difference of total energies with and without a core hole, corrected on a surface for the hole's periodic images. Each functional takes the same structure, which r²SCAN+rVV10 in our DFT code relaxed, mostly from a learned potential's proposal. Each element's binding energies are tied to one measured line, so the functionals' agreement on their size shows little, and it's their changes between members that test them. The runs have a frozen core, and on our test molecules r²SCAN's 2p shifts of Al, Si, P and S were on average 6 to 7% larger than all-electron PySCF's, by up to 0.6 eV, and some metals' were off by as large a share or more. A small shift whose initial- and final-state parts nearly cancel can be off by a larger one. A member with unlike atoms of an element gives the sort that its note names. Unless the quantity names an element, that atom can be of another element from one member to the next, as the one that binds comes first. Outside metals each face has its own zero, its vacuum level, so a change of binding energy between faces includes that of their potentials, and spectra wouldn't show it as it stands. Members can differ in their site and coverage, and their own records have the known errors."], "members": [{"member": "amorphous SiO₂ with 4.1 OH per nm²", "note": "1s of C in C12H33HfN4, bonded to 3 H and N; the mean of 3 at 290.02 and 1 at 290.65 in r²SCAN; its sort is unchecked against measurements", "r²SCAN": 290.18, "HSE06": 290.2, "PBEsol": 290.13}, {"member": "α-cristobalite SiO₂(101) with 4.9 single silanols per nm²", "note": "1s of C in C12H34HfN4, bonded to 3 H and N; the mean of 3 at 291.43 and 1 at 292.11 in r²SCAN; its sort is unchecked against measurements", "r²SCAN": 291.6, "HSE06": 291.65, "PBEsol": 291.51}], "agreement": {"margin": 0.1, "all methods": {"on_each_member's_sign": {"agree": 2, "disagree": 0}, "on_each_pair's_order": {"agree": 1, "disagree": 0}}, "HSE06 against r²SCAN": {"on_each_member's_sign": {"agree": 2, "disagree": 0}, "on_each_pair's_order": {"agree": 1, "disagree": 0}, "mean_difference": 0.035, "mean_absolute_difference_as_percent_of_the_mean_size": 0.0, "mean_absolute_difference_in_changes_between_members_as_percent_of_their_mean_size": 2.1}, "PBEsol against r²SCAN": {"on_each_member's_sign": {"agree": 2, "disagree": 0}, "on_each_pair's_order": {"agree": 1, "disagree": 0}, "mean_difference": -0.07, "mean_absolute_difference_as_percent_of_the_mean_size": 0.0, "mean_absolute_difference_in_changes_between_members_as_percent_of_their_mean_size": 2.8}}}]}